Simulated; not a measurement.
{"formula": "ScMoO4", "space_group": "Pbcn", "property": "shifts of the vibrations at Γ with pressure", "method": {"name": "harmonic modes at Γ, from force constants by displacements in r²SCAN+U, in cells with 2% less and more volume, with the shape and atoms relaxed, in the same magnetic order", "program": "The DFT code, with our own scripts for the modes and their slopes", "known_error": "We haven't tested a magnet's slopes against measurement, but in 14 insulators without moments, half of 62 measured slopes, all under 10 cm⁻¹ per GPa, were met within 0.4."}, "notes": ["A Grüneisen parameter is −d ln ν/d ln V, and a slope is that times the frequency over the bulk modulus, both at zero pressure and 0 K.", "In our tests, two codes' Grüneisen parameters differed by up to 0.15 for lines above 170 cm⁻¹, and mostly by up to 0.4 for those from 90 to 150, and none under 90 was compared. For a line near 90 cm⁻¹ that pressure softens fast, they were −5.9 and −4.4.", "Polar modes are taken at their transverse frequencies.", "The remaining notes are on the crystal's structure and ground state.", "The gap in r²SCAN+U may be too narrow, but a U on Mo or W can also open a gap in a crystal that is really a metal.", "r²SCAN+U can choose the wrong magnetic order, or give one to a crystal that really has none.", "A U can give moments to a compound with one d electron that really has none, as it does the metal SrVO₃, and VO₂, whose ions really pair."], "structure": {"cell": {"a": 4.747, "b": 5.75, "c": 10.144}, "sites": [["Sc", "4a", 0, 0, 0], ["Mo", "4c", 0, 0.3385, 0.25], ["O", "8d", 0.2041, 0.281, 0.0925], ["O", "8d", 0.2389, 0.0553, 0.3263]], "relaxed_in": "r²SCAN+U (U = 2.7 eV on Mo)", "starting_structure": "a calculated one from the Alexandria database"}, "values": {"highest_mode_slope_cm-1_per_GPa": 3.1, "highest_mode_gruneisen_parameter": 0.75, "least_gruneisen_parameter_of_modes_from_50_cm-1": -4.7, "modes": [{"frequency_cm-1": 96, "symmetry": "B1u", "allowed_in": "infrared", "gruneisen_parameter": -4.7, "slope_cm-1_per_GPa": -2.5, "kinetic_energy_and_motion": "Sc 63%, O 31%"}, {"frequency_cm-1": 101, "symmetry": "Ag", "allowed_in": "Raman", "gruneisen_parameter": 0.1, "slope_cm-1_per_GPa": 0.0, "kinetic_energy_and_motion": "Mo 81%, O 19%"}, {"frequency_cm-1": 120, "symmetry": "B3u", "allowed_in": "infrared", "gruneisen_parameter": 0.5, "slope_cm-1_per_GPa": 0.3, "kinetic_energy_and_motion": "Mo 56%, Sc 41%"}, {"frequency_cm-1": 127, "symmetry": "B1g", "allowed_in": "Raman", "gruneisen_parameter": 0.5, "slope_cm-1_per_GPa": 0.4, "kinetic_energy_and_motion": "Mo 70%, O 30%"}, {"frequency_cm-1": 136, "symmetry": "Au", "allowed_in": "neither Raman nor infrared", "gruneisen_parameter": -0.6, "slope_cm-1_per_GPa": -0.4, "kinetic_energy_and_motion": "Sc 69%, O 25%"}, {"frequency_cm-1": 149, "symmetry": "B2u", "allowed_in": "infrared", "gruneisen_parameter": -0.6, "slope_cm-1_per_GPa": -0.5, "kinetic_energy_and_motion": "Sc 61%, Mo 25%"}, {"frequency_cm-1": 159, "symmetry": "B1u", "allowed_in": "infrared", "gruneisen_parameter": 1.5, "slope_cm-1_per_GPa": 1.3, "kinetic_energy_and_motion": "Sc 37%, Mo 32%, O 31%"}, {"frequency_cm-1": 170, "symmetry": "B3g", "allowed_in": "Raman", "gruneisen_parameter": -0.59, "slope_cm-1_per_GPa": -0.6, "kinetic_energy_and_motion": "O 61%, Mo 39%"}, {"frequency_cm-1": 185, "symmetry": "Au", "allowed_in": "neither Raman nor infrared", "gruneisen_parameter": 1.57, "slope_cm-1_per_GPa": 1.6, "kinetic_energy_and_motion": "Sc 65%, Mo 27%"}, {"frequency_cm-1": 188, "symmetry": "B1u", "allowed_in": "infrared", "gruneisen_parameter": -0.1, "slope_cm-1_per_GPa": -0.1, "kinetic_energy_and_motion": "O 59%, Sc 40%"}, {"frequency_cm-1": 197, "symmetry": "B3u", "allowed_in": "infrared", "gruneisen_parameter": 1.14, "slope_cm-1_per_GPa": 1.2, "kinetic_energy_and_motion": "Sc 61%, Mo 24%, O 16%"}, {"frequency_cm-1": 206, "symmetry": "B2u", "allowed_in": "infrared", "gruneisen_parameter": 0.11, "slope_cm-1_per_GPa": 0.1, "kinetic_energy_and_motion": "Sc 48%, O 39%"}, {"frequency_cm-1": 210, "symmetry": "Ag", "allowed_in": "Raman", "gruneisen_parameter": 0.31, "slope_cm-1_per_GPa": 0.4, "kinetic_energy_and_motion": "O 99%"}, {"frequency_cm-1": 218, "symmetry": "B3g", "allowed_in": "Raman", "gruneisen_parameter": -0.55, "slope_cm-1_per_GPa": -0.7, "kinetic_energy_and_motion": "O 69%, Mo 31%"}, {"frequency_cm-1": 222, "symmetry": "B1g", "allowed_in": "Raman", "gruneisen_parameter": 0.52, "slope_cm-1_per_GPa": 0.6, "kinetic_energy_and_motion": "Mo 87%"}, {"frequency_cm-1": 223, "symmetry": "B3u", "allowed_in": "infrared", "gruneisen_parameter": 0.61, "slope_cm-1_per_GPa": 0.7, "kinetic_energy_and_motion": "Sc 54%, O 43%"}, {"frequency_cm-1": 234, "symmetry": "B1u", "allowed_in": "infrared", "gruneisen_parameter": 0.27, "slope_cm-1_per_GPa": 0.3, "kinetic_energy_and_motion": "O 75%"}, {"frequency_cm-1": 234, "symmetry": "Au", "allowed_in": "neither Raman nor infrared", "gruneisen_parameter": 2.69, "slope_cm-1_per_GPa": 3.4, "kinetic_energy_and_motion": "Sc 72%, O 25%"}, {"frequency_cm-1": 242, "symmetry": "B3g", "allowed_in": "Raman", "gruneisen_parameter": 1.34, "slope_cm-1_per_GPa": 1.8, "kinetic_energy_and_motion": "O 54%, Mo 46%"}, {"frequency_cm-1": 255, "symmetry": "B3u", "allowed_in": "infrared", "gruneisen_parameter": 1.31, "slope_cm-1_per_GPa": 1.8, "kinetic_energy_and_motion": "O 43%, Sc 42%"}, {"frequency_cm-1": 256, "symmetry": "B1g", "allowed_in": "Raman", "gruneisen_parameter": 0.08, "slope_cm-1_per_GPa": 0.1, "kinetic_energy_and_motion": "O 83%, Mo 17%"}, {"frequency_cm-1": 266, "symmetry": "B3u", "allowed_in": "infrared", "gruneisen_parameter": 0.86, "slope_cm-1_per_GPa": 1.2, "kinetic_energy_and_motion": "O 76%, Mo 16%"}, {"frequency_cm-1": 266, "symmetry": "B2u", "allowed_in": "infrared", "gruneisen_parameter": 1.66, "slope_cm-1_per_GPa": 2.4, "kinetic_energy_and_motion": "O 58%, Sc 42%"}, {"frequency_cm-1": 272, "symmetry": "B2g", "allowed_in": "Raman", "gruneisen_parameter": 0.97, "slope_cm-1_per_GPa": 1.4, "kinetic_energy_and_motion": "O 54%, Mo 46%"}, {"frequency_cm-1": 281, "symmetry": "Au", "allowed_in": "neither Raman nor infrared", "gruneisen_parameter": 0.79, "slope_cm-1_per_GPa": 1.2, "kinetic_energy_and_motion": "O 59%, Sc 37%"}, {"frequency_cm-1": 287, "symmetry": "B1u", "allowed_in": "infrared", "gruneisen_parameter": 2.31, "slope_cm-1_per_GPa": 3.6, "kinetic_energy_and_motion": "O 38%, Sc 37%, Mo 25%"}, {"frequency_cm-1": 291, "symmetry": "B2g", "allowed_in": "Raman", "gruneisen_parameter": 0.79, "slope_cm-1_per_GPa": 1.3, "kinetic_energy_and_motion": "O 64%, Mo 36%"}, {"frequency_cm-1": 314, "symmetry": "Ag", "allowed_in": "Raman", "gruneisen_parameter": 0.17, "slope_cm-1_per_GPa": 0.3, "kinetic_energy_and_motion": "O 87%"}, {"frequency_cm-1": 316, "symmetry": "B3g", "allowed_in": "Raman", "gruneisen_parameter": 0.69, "slope_cm-1_per_GPa": 1.2, "kinetic_energy_and_motion": "Mo 53%, O 47%"}, {"frequency_cm-1": 320, "symmetry": "B2u", "allowed_in": "infrared", "gruneisen_parameter": 1.11, "slope_cm-1_per_GPa": 1.9, "kinetic_energy_and_motion": "O 62%, Sc 28%"}, {"frequency_cm-1": 326, "symmetry": "Au", "allowed_in": "neither Raman nor infrared", "gruneisen_parameter": 1.77, "slope_cm-1_per_GPa": 3.1, "kinetic_energy_and_motion": "Mo 47%, O 27%, Sc 26%"}, {"frequency_cm-1": 332, "symmetry": "B1g", "allowed_in": "Raman", "gruneisen_parameter": 0.42, "slope_cm-1_per_GPa": 0.8, "kinetic_energy_and_motion": "O 97%"}, {"frequency_cm-1": 340, "symmetry": "B3u", "allowed_in": "infrared", "gruneisen_parameter": 1.7, "slope_cm-1_per_GPa": 3.1, "kinetic_energy_and_motion": "Sc 48%, O 35%, Mo 16%"}, {"frequency_cm-1": 340, "symmetry": "B2u", "allowed_in": "infrared", "gruneisen_parameter": 1.09, "slope_cm-1_per_GPa": 2.0, "kinetic_energy_and_motion": "O 54%, Sc 45%"}, {"frequency_cm-1": 347, "symmetry": "Au", "allowed_in": "neither Raman nor infrared", "gruneisen_parameter": 0.45, "slope_cm-1_per_GPa": 0.8, "kinetic_energy_and_motion": "O 93%"}, {"frequency_cm-1": 356, "symmetry": "B1u", "allowed_in": "infrared", "gruneisen_parameter": 1.77, "slope_cm-1_per_GPa": 3.4, "kinetic_energy_and_motion": "Sc 47%, Mo 31%, O 22%"}, {"frequency_cm-1": 383, "symmetry": "B2u", "allowed_in": "infrared", "gruneisen_parameter": 2.36, "slope_cm-1_per_GPa": 4.9, "kinetic_energy_and_motion": "O 87%"}, {"frequency_cm-1": 394, "symmetry": "B2g", "allowed_in": "Raman", "gruneisen_parameter": 0.64, "slope_cm-1_per_GPa": 1.4, "kinetic_energy_and_motion": "O 93%"}, {"frequency_cm-1": 397, "symmetry": "B1u", "allowed_in": "infrared", "gruneisen_parameter": 2.39, "slope_cm-1_per_GPa": 5.2, "kinetic_energy_and_motion": "O 72%, Sc 18%"}, {"frequency_cm-1": 403, "symmetry": "B3u", "allowed_in": "infrared", "gruneisen_parameter": 1.99, "slope_cm-1_per_GPa": 4.4, "kinetic_energy_and_motion": "O 89%"}, {"frequency_cm-1": 409, "symmetry": "Ag", "allowed_in": "Raman", "gruneisen_parameter": 1.37, "slope_cm-1_per_GPa": 3.1, "kinetic_energy_and_motion": "O 100%"}, {"frequency_cm-1": 425, "symmetry": "Ag", "allowed_in": "Raman", "gruneisen_parameter": 1.83, "slope_cm-1_per_GPa": 4.2, "kinetic_energy_and_motion": "O 98%"}, {"frequency_cm-1": 426, "symmetry": "Au", "allowed_in": "neither Raman nor infrared", "gruneisen_parameter": 1.77, "slope_cm-1_per_GPa": 4.1, "kinetic_energy_and_motion": "O 90%"}, {"frequency_cm-1": 429, "symmetry": "B2g", "allowed_in": "Raman", "gruneisen_parameter": 1.84, "slope_cm-1_per_GPa": 4.3, "kinetic_energy_and_motion": "O 100%"}, {"frequency_cm-1": 431, "symmetry": "B1g", "allowed_in": "Raman", "gruneisen_parameter": 1.59, "slope_cm-1_per_GPa": 3.7, "kinetic_energy_and_motion": "O 98%"}, {"frequency_cm-1": 435, "symmetry": "B3g", "allowed_in": "Raman", "gruneisen_parameter": 1.38, "slope_cm-1_per_GPa": 3.3, "kinetic_energy_and_motion": "O 99%"}, {"frequency_cm-1": 443, "symmetry": "B1u", "allowed_in": "infrared", "gruneisen_parameter": 1.2, "slope_cm-1_per_GPa": 2.9, "kinetic_energy_and_motion": "O 78%"}, {"frequency_cm-1": 448, "symmetry": "B2u", "allowed_in": "infrared", "gruneisen_parameter": 1.07, "slope_cm-1_per_GPa": 2.6, "kinetic_energy_and_motion": "O 69%, Sc 31%"}, {"frequency_cm-1": 449, "symmetry": "B3g", "allowed_in": "Raman", "gruneisen_parameter": 1.82, "slope_cm-1_per_GPa": 4.5, "kinetic_energy_and_motion": "O 97%"}, {"frequency_cm-1": 457, "symmetry": "B3u", "allowed_in": "infrared", "gruneisen_parameter": 1.92, "slope_cm-1_per_GPa": 4.8, "kinetic_energy_and_motion": "O 94%"}, {"frequency_cm-1": 475, "symmetry": "Au", "allowed_in": "neither Raman nor infrared", "gruneisen_parameter": 1.92, "slope_cm-1_per_GPa": 5.0, "kinetic_energy_and_motion": "O 91%"}, {"frequency_cm-1": 493, "symmetry": "B1g", "allowed_in": "Raman", "gruneisen_parameter": 2.07, "slope_cm-1_per_GPa": 5.5, "kinetic_energy_and_motion": "O 93%; stretches Mo–O"}, {"frequency_cm-1": 494, "symmetry": "B2g", "allowed_in": "Raman", "gruneisen_parameter": 0.88, "slope_cm-1_per_GPa": 2.4, "kinetic_energy_and_motion": "O 93%; stretches Mo–O"}, {"frequency_cm-1": 517, "symmetry": "B1g", "allowed_in": "Raman", "gruneisen_parameter": 0.99, "slope_cm-1_per_GPa": 2.8, "kinetic_energy_and_motion": "O 88%; stretches Mo–O"}, {"frequency_cm-1": 547, "symmetry": "B1u", "allowed_in": "infrared", "gruneisen_parameter": 1.0, "slope_cm-1_per_GPa": 3.0, "kinetic_energy_and_motion": "O 72%, Mo 18%; stretches Mo–O"}, {"frequency_cm-1": 562, "symmetry": "B3u", "allowed_in": "infrared", "gruneisen_parameter": 1.72, "slope_cm-1_per_GPa": 5.3, "kinetic_energy_and_motion": "O 97%; stretches Mo–O"}, {"frequency_cm-1": 565, "symmetry": "Ag", "allowed_in": "Raman", "gruneisen_parameter": 1.73, "slope_cm-1_per_GPa": 5.3, "kinetic_energy_and_motion": "O 98%; stretches Mo–O"}, {"frequency_cm-1": 566, "symmetry": "B2u", "allowed_in": "infrared", "gruneisen_parameter": 1.65, "slope_cm-1_per_GPa": 5.1, "kinetic_energy_and_motion": "O 96%; stretches Mo–O"}, {"frequency_cm-1": 570, "symmetry": "Au", "allowed_in": "neither Raman nor infrared", "gruneisen_parameter": 0.38, "slope_cm-1_per_GPa": 1.2, "kinetic_energy_and_motion": "O 82%; stretches Mo–O"}, {"frequency_cm-1": 574, "symmetry": "B3u", "allowed_in": "infrared", "gruneisen_parameter": 0.78, "slope_cm-1_per_GPa": 2.5, "kinetic_energy_and_motion": "O 74%, Mo 17%; stretches Mo–O"}, {"frequency_cm-1": 581, "symmetry": "B2g", "allowed_in": "Raman", "gruneisen_parameter": 1.14, "slope_cm-1_per_GPa": 3.6, "kinetic_energy_and_motion": "O 97%"}, {"frequency_cm-1": 651, "symmetry": "B3g", "allowed_in": "Raman", "gruneisen_parameter": 1.43, "slope_cm-1_per_GPa": 5.1, "kinetic_energy_and_motion": "O 92%; stretches Mo–O"}, {"frequency_cm-1": 662, "symmetry": "B1u", "allowed_in": "infrared", "gruneisen_parameter": 1.36, "slope_cm-1_per_GPa": 4.9, "kinetic_energy_and_motion": "O 91%; stretches Mo–O"}, {"frequency_cm-1": 663, "symmetry": "B1g", "allowed_in": "Raman", "gruneisen_parameter": 1.41, "slope_cm-1_per_GPa": 5.1, "kinetic_energy_and_motion": "O 99%; stretches Mo–O"}, {"frequency_cm-1": 729, "symmetry": "Ag", "allowed_in": "Raman", "gruneisen_parameter": 0.77, "slope_cm-1_per_GPa": 3.1, "kinetic_energy_and_motion": "O 100%; stretches Mo–O"}, {"frequency_cm-1": 740, "symmetry": "Au", "allowed_in": "neither Raman nor infrared", "gruneisen_parameter": 0.97, "slope_cm-1_per_GPa": 3.9, "kinetic_energy_and_motion": "O 98%; stretches Mo–O"}, {"frequency_cm-1": 760, "symmetry": "B2u", "allowed_in": "infrared", "gruneisen_parameter": 0.78, "slope_cm-1_per_GPa": 3.2, "kinetic_energy_and_motion": "O 89%; stretches Mo–O"}, {"frequency_cm-1": 767, "symmetry": "B2g", "allowed_in": "Raman", "gruneisen_parameter": 0.97, "slope_cm-1_per_GPa": 4.0, "kinetic_energy_and_motion": "O 99%; stretches Mo–O"}, {"frequency_cm-1": 770, "symmetry": "B3g", "allowed_in": "Raman", "gruneisen_parameter": 0.75, "slope_cm-1_per_GPa": 3.1, "kinetic_energy_and_motion": "O 81%, Mo 19%; stretches Mo–O"}], "bulk_modulus_GPa": 184, "percent_change_of_axes_for_1_percent_of_volume": {"a": 0.38, "b": 0.38, "c": 0.24}}, "ground_state": {"method": "r²SCAN+U", "program": "dft", "energy_above_hull_meV_per_atom": 37, "magnetic_order": "antiferromagnetic"}, "notes_on_the_results": {"notes": ["A separate calculation of its harmonic spectrum, by frozen waves, found no imaginary mode at its own wavevectors."]}, "run_times": {"this_property": ["r²SCAN+U relaxation in a fixed cell, 6 runs (24 atoms, 144 k-points, spin-polarised): from 59 s (3 steps) to 87 s (5 steps) on 16 vCPUs (AMD EPYC), summing to 7.5 min.", "r²SCAN+U finite-difference Γ-point phonons with their ground state, 3 runs (24 atoms, 80 k-points, spin-polarised): 11 to 13 min each on 16 vCPUs (AMD EPYC), summing to 35 min.", "Together these used 11 vCPU-hours."]}}